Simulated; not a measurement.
{"formula": "TiNb3O6", "space_group": "R-3", "property": "point defect", "of": {"defect": "F on O's site", "site": ["O", "18f", 0.0759, 0.237, 0.1664]}, "method": {"name": "r²SCAN supercell at one k-point, searched from several starting structures in PBEsol, relaxed in VASP, given its energies by single points in our DFT code, corrected for its size, and set against HSE06's band edges", "program": "VASP 6.6.1 for the supercells' structures, with our DFT code for their energies, our DFT code for the band edges and the permittivity, and pydefect 0.10.1 for the correction", "known_error": "Twenty donors' levels were 0.15 eV from measured ones on average, but the seven deeper than 0.1 eV were 0.4 off and the worst 1.4; formation energies were 0.5 eV off for Schottky and Frenkel pairs, nearly all in halides, and a like calculation of neutral oxygen vacancies was 0.8 eV off. All those tests but the oxygen vacancies' had VASP's energies for the supercells, and not our DFT code's. The cells weren't relaxed again in our DFT code, which would usually change the energies only slightly."}, "notes": ["Charges from +1 to −1 were calculated, in a supercell of 80 atoms whose images lie 10.3 Å apart. There, at one mean-value k-point, away from Γ, VASP relaxed nine defect structures with PBEsol, and then, with r²SCAN, the best at each charge that the defect held. A relaxation stops, often at its first step in the second functional, once it is predicted to gain under 4 meV more in the first or 8 meV in the second, and that gain is counted. One that runs out of steps may have up to 50 meV left. The size correction (after Kumagai and Oba) uses a static permittivity of 17 to 25 by axis. Of two sites it is on the one that is lowest at a charge of +1, by 0.14 eV in PBEsol. Its other charges were started only there, and on another site its levels may differ.", "Only the nearest neighbours are listed, so longer bonds may be left out."], "caution": "Some of these results are doubtful; see the notes after them.", "structure": {"cell": {"a": 7.924, "c": 14.418}, "sites": [["Ti", "6c", 0, 0, 0.2264], ["Nb", "18f", 0.0215, 0.2172, 0.4222], ["O", "18f", 0.0273, 0.2068, 0.6731], ["O", "18f", 0.0759, 0.237, 0.1664]], "relaxed_in": "r²SCAN", "starting_structure": "a calculated one from the Materials Project"}, "values": {"host_band_gap_eV": 1.36, "stable_charges": [1, 0], "further_charges_may_be_stable": true, "transition_levels": [{"charges": "+1/0", "above_valence_band_eV": 1.31, "below_conduction_band_eV": 0.05, "kind": "shallow donor"}], "formation_energy_with_fermi_level_at_valence_band_top_eV": {"+1": -0.37, "0": 0.94}, "formation_energy_with_fermi_level_in_mid_gap_eV": 0.32, "growth_for_these_energies": {"favours_the_defect": "most", "chemical_potentials_from_elements_at_0_K_eV": {"F": -4.11, "O": -4.1}, "in_equilibrium_with": ["solid NbO from the Materials Project", "solid TiF₃ from the Materials Project"]}}, "ground_state": {"method": "r²SCAN", "program": "our DFT code", "energy_above_hull_meV_per_atom": 0, "magnetic_order": "none"}, "notes_on_the_results": {"notes": ["Aligned by the mean electrostatic potential, HSE06's valence-band top lies 0.27 eV below r²SCAN's, and its conduction-band bottom 0.38 eV above r²SCAN's, whose gap is 0.71 eV with the supercell's settings. Unless it is said below, a deep level stays put while those edges move, so its depth changes by that edge's shift.", "The formation energies and levels are from single points in our DFT code with r²SCAN, at the same k-point, on the structures that VASP relaxed: the perfect cell's and the defect's at charges of +1 and −1. The elements' energies are our DFT code's too, as the chemical potentials are. The structures, the spins, the orbitals that decide which states count and the band masses are VASP's. So are r²SCAN's own gap and band edges above.", "The level (+1/0) is shallow: no deeper state of its electron was found by a search that began in PBEsol, and a hydrogen-like model with a calculated band mass of 1.8 free-electron masses binds it by roughly 0.052 eV.", "At a charge of +1, it has 1 Ti at 2.05 Å and 2 Nb at 2.17 to 2.23 Å, where O had 1 Ti at 1.87 Å and 2 Nb at 2.05 to 2.11 Å.", "At a charge of −1 each of the search's usual starting structures that settled in PBEsol left the extra electrons in its conduction band, which lies too low, or just below it, in an orbital that reaches far from the defect. In the perfect supercell, the best of nine other k-points puts the lowest empty level 0.09 eV higher than the usual one does. So four distorted starting structures were relaxed again at that k-point, whose total energies can't be set against the usual one's. None gave a settled structure with those electrons localised below the usual k-point's conduction band. A DX centre isn't ruled out.", "With the Fermi level at the valence-band top, the formation energy is 2.41 eV at a charge of −1. By these runs that charge is never stable, and in a larger cell the defect may not keep it.", "F₂ and O₂ are taken as no richer than at 1000 K and 1 bar, and all else is at 0 K. With the Fermi level less than 0.37 eV above the valence-band top its energy is below zero, so it would form until it had pushed the Fermi level back.", "The remaining notes are on the crystal's structure and ground state.", "At its size, the gap in r²SCAN is typically 20 to 40% too narrow, by our tests, and can be under half the real one."]}, "run_times": {"this_property": ["Our DFT code, r²SCAN single point, 4 runs: from 8 s (20 atoms, 50 k-points) to 37 s (80 atoms, 1 k-point, charged cell) on 4 vCPUs, summing to 1.9 min.", "Our DFT code, HSE06 single point (20 atoms, 4×4×4 k-mesh): 51 s on 16 vCPUs (AMD EPYC).", "Our DFT code, r²SCAN single point with band energies (20 atoms, 80 k-points, bands at 4 k-points): 9 s on 4 vCPUs (AMD EPYC).", "Our DFT code, r²SCAN DFPT Γ-point phonons, permittivity and Born charges with their ground state (20 atoms, 80 k-points, 80-point k-mesh for the density and further k-points of its own for the field's response): 44 s on 16 vCPUs (AMD EPYC).", "pydefect, finite-size charge corrections, 10 runs: 2 to 3 s each on 4 vCPUs, summing to 23 s.", "Its runs, timed or not, include those on the perfect crystal, and any on an element, but not those behind its hull of competing phases."]}}